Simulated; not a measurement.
{"formula": "MnVS4", "space_group": "P2/m", "property": "magnetocrystalline anisotropy and orbital moments", "method": {"name": "r²SCAN with spin–orbit coupling, in the projected form, by second variation, summed by tetrahedra, without the spins' canting", "program": "dft", "known_error": "On 20 ferromagnetic metals in our tests, given their measured structures and orders, it had the measured easy direction for 16 and the anisotropy constant within a factor of two for 10, but another order can reverse its sign. r²SCAN has no unique form for spins that can tilt. On 60 random magnets with small cells, in the DFT code but with smearing, older PAW data and coarser k-meshes, the spin–orbit part in its multicollinear form, which we trust less, differed from the projected form's by a median of 21%, and had the other sign for 6."}, "notes": ["The anisotropy is for 0 K, and includes the dipolar energy. We haven't tested the orbital moments against measurements.", "An element's sites are numbered as they come in the structure.", "The remaining notes are on the crystal's structure and ground state.", "Without a U, r²SCAN+rVV10 can turn an insulating sulfide or selenide with moments into a metal, as r²SCAN did GaV₄S₈ in our tests, though most such metals had no gap in HSE06 either.", "r²SCAN+rVV10 can give a metal moments that are too large, or that the real one lacks, and can choose the wrong order."], "caution": "Some of these results are doubtful; see the notes after them.", "structure": {"cell": {"a": 5.841, "b": 3.302, "c": 5.586, "beta": 89.76}, "sites": [["Mn", "1a", 0, 0, 0], ["V", "1e", 0.5, 0.5, 0], ["S", "2m", 0.3303, 0, 0.7558], ["S", "2n", 0.164, 0.5, 0.2398]], "relaxed_in": "r²SCAN+rVV10", "starting_structure": "a calculated one from the Alexandria database"}, "values": {"anisotropy_constant_MJ_per_m3": 0.002, "anisotropy_energy_meV_per_magnetic_atom": 0.0007, "hard_axis": "[0.07 0 1]", "direction_is_clear_of_the_k_point_error": false, "spin_magnetisation_T": 0.43, "orbital_moments_μB": {"spins along [1 0 −0.08]": {"Mn": 0.002, "V": -0.02, "S1": 0.002}, "spins along b": {"Mn": 0.002, "V": -0.021, "S1": 0.002}}}, "ground_state": {"method": "r²SCAN+rVV10", "program": "dft", "energy_above_hull_meV_per_atom": 32, "magnetic_order": "ferromagnetic", "kind_of_order_is_decided_in_this_method": false}, "notes_on_the_results": {"notes": ["Spin–orbit coupling is added to the collinear state by second variation. In r²SCAN the spin moments within atomic spheres are Mn 3.07, V 1.19, S1 −0.15, S2 −0.12 μB. The magnetic atoms are taken to be those of Mn and V.", "The easiest direction comes out as [1 0 −0.08]. Spins along b cost 0.0007 meV per magnetic atom more, and along [0.07 0 1], the hardest, 0.0534. The barrier between the first two is K = 0.0020 MJ/m³, to within about 0.0140 from the k-points and how they are summed. K is too near its error, so which direction is easier isn't settled.", "In meV per magnetic atom, the energy along b less that along [1 0 −0.08] is made of +0.0107 from spin–orbit coupling in second variation with smearing, −0.0020 from removing the smearing and −0.0080 from the dipolar fields between the atoms (without a sample's shape). Half the change in each element's spin–orbit energy is Mn +0.0059, V +0.0109, S −0.0067. That splits what two elements cause together equally between them, and would add up to the first part if second order were exact.", "Orbital moments are means over a site's atoms, projected on orthogonalised (Löwdin) atomic orbitals, in second variation, and positive where parallel to the atom's spin.", "The anisotropy field 2|K|/M would be 0.0116 T and the hardness 0.12, but no field, magnetic hardness or energy product is given as a value, since K's sign isn't settled.", "The dipolar part is summed over the spin density of the run without spin–orbit coupling. It leaves out each atom's field on itself, taking an atom to be all the points that lie nearest to it. With touching spheres as the atoms, it would be −0.0079 meV per magnetic atom, in place of −0.0080.", "In its projected form, r²SCAN sees the spin density only along the direction that is being tested, so a tilt of the spins away from that direction has no exchange field. Symmetry lets the spins cant when they lie along some of these directions. The projected form leaves out the energy of that canting, which can exceed the whole anisotropy, and reverse its sign.", "The finest k-mesh has 3,456 points. The directions' energies are summed on it by tetrahedra, which have no smearing but converge more slowly with the k-mesh. The density, the spin and orbital moments and the elements' shares have a Gaussian smearing of 0.1 eV. The PAW data and the cutoff, of 528 eV, are the defaults of the DFT code.", "The remaining notes are on the crystal's structure and ground state.", "The crystal's relaxation moved far from the starting structure.", "The magnetic order is undecided, since the lowest states are too close to rank with confidence."]}, "run_times": {"this_property": ["r²SCAN single point (6 atoms, 432 k-points, spin-polarised): 19 s on 4 vCPUs (Intel Xeon).", "NumPy and SciPy, dipolar sum over the spin density: 2 s on 4 vCPUs (Intel Xeon).", "r²SCAN single point with force-theorem magnetic anisotropy, continued from the converged state (6 atoms, 432 k-points, 3,456-point k-mesh for the non-self-consistent bands, spin-polarised): 2.5 min on 4 vCPUs (Intel Xeon).", "Together these used 12 vCPU-minutes."]}}